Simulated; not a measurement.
{"formula": "BaYAgSe3", "space_group": "Cmcm", "property": "point defect", "of": {"defect": "Se vacancy", "site": ["Se", "8f", 0, 0.3629, 0.0494]}, "method": {"name": "HSE06 supercell at one k-point, with the atoms held where r²SCAN+rVV10 left them after a search in PBEsol, and corrected for its size", "program": "VASP 6.6.1, with our DFT code for the band gap and the permittivities, and pydefect 0.10.1 for the correction", "known_error": "Seven anion vacancies' levels were 0.5 eV from measured ones on average."}, "notes": ["Charges from +2 to 0 were calculated, in a supercell of 48 atoms whose images lie 9.5 Å apart. There, at one mean-value k-point, away from Γ, VASP relaxed seven defect structures with PBEsol, and then, with r²SCAN+rVV10, the best at each charge that the defect held. A relaxation stops, often at its first step in the second functional, once it is predicted to gain under 4 meV more in the first or 8 meV in the second, and that gain is counted. One that runs out of steps may have up to 50 meV left. The size correction (after Kumagai and Oba) uses a static permittivity of 12.8 to 16.5 by axis. Of two sites it is on the one that is lowest at a charge of +2, by 0.33 eV in PBEsol. Its other charges were started only there, and on another site its levels may differ.", "The remaining notes are on the crystal's structure and ground state.", "r²SCAN+rVV10 puts Cu's and Ag's filled d levels too high, so such a compound's gap is typically 0.6 to 1.1 eV too narrow, and can close."], "caution": "Some of these results are doubtful; see the notes after them.", "values": {"host_band_gap_eV": 2.07, "stable_charges": [2, 1, 0], "further_charges_may_be_stable": true, "transition_levels": [{"charges": "+2/+1", "above_valence_band_eV": 0.85, "below_conduction_band_eV": 1.22}, {"charges": "+1/0", "above_valence_band_eV": 1.19, "below_conduction_band_eV": 0.88}]}, "structure": {"cell": {"a": 4.253, "b": 14.098, "c": 10.678}, "sites": [["Ag", "4c", 0, 0.4682, 0.25], ["Ba", "4c", 0, 0.7503, 0.25], ["Y", "4a", 0, 0, 0], ["Se", "4c", 0, 0.0787, 0.25], ["Se", "8f", 0, 0.3629, 0.0494]], "relaxed_in": "r²SCAN+rVV10", "starting_structure": "a measured one from the Crystallography Open Database"}, "ground_state": {"method": "r²SCAN+rVV10", "program": "our DFT code", "energy_above_hull_meV_per_atom": 0, "magnetic_order": "none"}, "notes_on_the_results": {"notes": ["VASP then ran HSE06 on three of the defect's structures and on the perfect cell, with the atoms held. Those are the states that were stable in r²SCAN or might become so, and the hybrid hasn't tested any other charge. The valence-band top is the perfect cell's highest level, moved by r²SCAN's step from its k-point to the true top, and the gap of 2.1 eV is HSE06's by our DFT code.", "As the Fermi level rises through the gap, the defect's charge goes from +2 to +1, then 0. (+2/+1) lies 0.85 eV above the valence-band top and 1.22 eV below the conduction-band bottom. (+1/0) lies 1.19 eV above the valence-band top and 0.88 eV below the conduction-band bottom. No negative state was found to be stable in the gap.", "Counting from the valence-band top, the study from r²SCAN+rVV10's energies, in the same gap, has (+2/+1) at 0.67 eV; (+1/0) at 1.03 eV.", "At a charge of +2, its nearest Ag (at first 2.61 Å away) moves about 0.3 Å outwards, and its 2 nearest Y (at first 2.92 Å away) move about 0.35 Å outwards. At a charge of +1, with one unpaired electron and 62% of the atoms' spin on one Ag and two Y, its nearest Ag (at first 2.61 Å away) moves about 0.45 Å inwards, and its 2 nearest Y (at first 2.92 Å away) move about 0.2 Å outwards. At a charge of 0, its nearest Ag (at first 2.61 Å away) moves about 0.85 Å inwards, and its 2 nearest Y (at first 2.92 Å away) move about 0.05 Å outwards.", "No run was made at a negative charge, since the search stops where PBEsol shows no level of the defect's own for more electrons, so such a state isn't ruled out."]}, "run_times": {"this_property": ["Our DFT code, r²SCAN single point, 2 runs (12 atoms): 15 s (48 k-points) and 25 s (144 k-points) on 4 vCPUs (AMD EPYC).", "Our DFT code, r²SCAN single point with band energies (12 atoms, 48 k-points, bands at 52 k-points): 10 s on 16 vCPUs (AMD EPYC).", "Our DFT code, r²SCAN single point with band energies, 2 runs (12 atoms): 11 s (48 k-points, bands at 8 k-points) and 13 s (81 k-points, bands at 4 k-points) on 4 vCPUs (AMD EPYC).", "Our DFT code, HSE06 single point (12 atoms, 48 k-points): 1.8 min on 16 vCPUs (AMD EPYC).", "Our DFT code, r²SCAN DFPT Γ-point phonons, permittivity and Born charges with their ground state (12 atoms, 81 k-points, further k-points of its own for the field's response): 76 s on 16 vCPUs (AMD EPYC).", "pydefect, finite-size charge corrections, 9 runs: 2 to 3 s each on 4 vCPUs, summing to 20 s.", "Its runs, timed or not, include those on the perfect crystal, and the semilocal search for the defect's structures."]}}